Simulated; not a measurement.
{"property": "binding energies and charge levels of a defect pair", "host": "germanium", "formula": "Ge", "space_group": "Fd-3m", "defect": "S on a site of Ge next to an interstitial O", "symbol": "S_Ge–O_i", "method": "The defects' values and the gaps are calculated by DFT, and not measured. The main ones are the hybrid HSE06's, with r²SCAN's beside them where those were obtained. The program is the DFT code, a plane-wave PAW code, at 420 eV, with one mean-value k-point in each supercell. In every functional the cell is held at r²SCAN's lattice, and the host's sites and the distances between them are r²SCAN's. At each charge r²SCAN relaxed many starts in the small cell (sites, bonds made or broken, spins and random moves), and the best of those in the main cell. HSE06 then relaxed the best few at the charges that might be stable, with further starts where a carrier might settle on one atom. In the main cell the lowest states' energies add r²SCAN's change from that k-point to a 2×2×2 mesh. Charged cells have Kumagai and Oba's correction (Phys. Rev. B 89, 195205), by our own code, with the static permittivity. Band edges are the perfect crystal's in the same functional, a hybrid's from a coarse mesh plus r²SCAN's change to a fine one, and they aren't shifted to the measured gap. As a check of the size, r²SCAN's lowest structures were relaxed again in the large cell. There is no spin–orbit coupling, dispersion term or vibrational energy. Each run's spin is collinear and fixed. Open shells with no net spin were tried only on dangling bonds in a covalent crystal, or where some moments had turned over by themselves. Holes on separate anions were mostly tried only with parallel spins, so their net spin is undecided.", "known_error": "Against 60 measured levels of pairs, most of them in Si and none a deep one in an oxide, this method's HSE06 missed by 0.09 eV on average and by at most 0.42, so close levels or spins may be in the wrong order, and 14 of the 60 came out metastable or at or beyond a band's edge. Against 18 measured binding energies HSE06 missed by 0.21 eV on average and by at most 0.74, nearly always binding too strongly. Other functionals' values weren't checked against measurements. Levels in wide-gap oxides and nitrides are probably less sure, since they move with the share of exact exchange. The large cell moved about 95% of r²SCAN's levels and bindings by 0.09 eV or less, though it tends to move a layered host's further. Searching 61 defects again, with three times the random moves, found a lower state in HSE06 for 5 of them, by 0.2 to 0.5 eV, and at 7 of 183 stable charges.", "definitions": "The two parts are nearest neighbours of their kinds of site, and an interstitial lies beside its partner or on an atom beside it. A binding energy is the separate parts' energy less the pair's, so it's positive where they attract. At a fixed charge the parts share it in the cheapest way that their counted states allow, which may leave a hole (h⁺) or an electron (e⁻) to the crystal. At a given Fermi level each has its own stable charge, and electrons come and go at that level. A neutral defect is the lowest of its neutral state and its charged ones with their carriers given to the crystal, at the band's edge or self-trapped. Each charge has the lowest sites, shape and spin that were found for it, so a level may join states on unlike sites. Levels are thermodynamic. Stable charges, structures and unlabelled values are HSE06's. A level at or just beyond an edge is of a localised state, and may lie inside the real gap, above all where HSE06's is too narrow. Another functional's values are for the same charges, from its own valence band, and may lie outside its own gap. They're left out where no such state was obtained in it, or its lowest isn't counted. A state isn't counted if a carrier has over 30% of its weight spread on the far half of the atoms, so shallow, hydrogen-like levels are missing, and such a donor or acceptor shows as charged across the gap. Nor is one in which the host breaks down at an extreme charge, by joining its anions with more holes than the parts bring or by further atoms leaving their sites, though most that have a milder charge's shape do count, as do most pairs with v_O at +2. Such states weren't searched in full. A state's energy is its cell's less the perfect cell's, with its electrons exchanged at the valence band's top and no reservoir for its atoms. Its nearest atoms are in Å from its middle. An atom's moment is the spin in its share of the cell, which can be a neighbour's dangling bond's. A small v is a vacancy.", "notes_with_values_in_HSE06_unless_they_name_another_method": [], "band_gap_eV": {"HSE06": 0.75, "r2SCAN": 0.35}, "binding_energies": {"at_fixed_charge": [{"reaction": "S_Ge(+2) + O_i(0) → S_Ge–O_i(+2)", "binding_eV": {"HSE06": 0.42, "r2SCAN": 0.41, "r2SCAN_in_the_large_cell": 0.41}}, {"reaction": "S_Ge(+1) + O_i(0) → S_Ge–O_i(+1)", "binding_eV": {"HSE06": 0.44, "r2SCAN": 0.4, "r2SCAN_in_the_large_cell": 0.44}}, {"reaction": "S_Ge(0) + O_i(0) → S_Ge–O_i(0)", "binding_eV": {"HSE06": 0.46, "r2SCAN": 0.39, "r2SCAN_in_the_large_cell": 0.55}}], "by_fermi_level_in_HSE06": [{"fermi_level": "the valence band's top", "reaction": "S_Ge(+2) + O_i(0) → S_Ge–O_i(+2)", "binding_eV": {"HSE06": 0.42}}, {"fermi_level": "mid-gap", "reaction": "S_Ge(+1) + O_i(0) → S_Ge–O_i(+1)", "binding_eV": {"HSE06": 0.44}}, {"fermi_level": "the conduction band's bottom", "reaction": "S_Ge(0) + O_i(0) → S_Ge–O_i(0)", "binding_eV": {"HSE06": 0.46}}], "between_neutral_defects_in_HSE06": {"binding_eV": {"HSE06": 0.46}, "with_their_carriers_in_the_crystal": []}}, "stable_charges_in_HSE06": [2, 1, 0], "charge_transition_levels": [{"transition": "(+2/+1)", "above_valence_band_eV": {"HSE06": 0.27, "r2SCAN": 0.05, "r2SCAN_in_the_large_cell": 0.07}, "below_conduction_band_in_HSE06_eV": 0.47}, {"transition": "(+1/0)", "above_valence_band_eV": {"HSE06": 0.43, "r2SCAN": 0.29, "r2SCAN_in_the_large_cell": 0.29}, "below_conduction_band_in_HSE06_eV": 0.32}], "levels_at_or_just_beyond_an_edge_in_HSE06": [{"transition": "(0/-1)", "above_valence_band_eV": {"HSE06": 0.82}, "below_conduction_band_in_HSE06_eV": -0.07}], "parts_alone": {"S_Ge": {"stable_charges_in_HSE06": [2, 1, 0], "charge_transition_levels": [{"transition": "(+2/+1)", "above_valence_band_eV": {"HSE06": 0.29, "r2SCAN": 0.04, "r2SCAN_in_the_large_cell": 0.1}, "below_conduction_band_in_HSE06_eV": 0.46}, {"transition": "(+1/0)", "above_valence_band_eV": {"HSE06": 0.45, "r2SCAN": 0.27, "r2SCAN_in_the_large_cell": 0.4}, "below_conduction_band_in_HSE06_eV": 0.3}]}, "O_i": {"stable_charges_in_HSE06": [0], "charge_transition_levels": []}}, "states": [{"method": "HSE06, with r²SCAN's change to the finer mesh in its energy", "charge": 2, "stable_for_fermi_levels_eV": [0.0, 0.27], "net_spin_μB": 0, "structure": "One O lies between the sites, with 2 Ge at 1.74 to 1.79 Å. One S lies on a 4-fold site of Ge, with 4 Ge at 2.41 to 2.57 Å and 1 O at 2.83 Å. Those two atoms are 2.83 Å apart. Of the host's other atoms, these have drawn apart: Ge–Ge from 2.46 to 3.30 Å.", "energy_eV": {"HSE06": 2828.043}, "of_which_Kumagai_Oba_correction_eV": 0.275, "nearest_atoms": ["O -1.00 -0.99 0.05", "S 1.00 0.99 -0.05", "Ge -0.33 -0.34 1.52", "Ge -2.22 -2.22 -0.42", "Ge 2.38 2.38 1.36", "Ge -0.61 2.29 -1.58", "Ge 2.30 -0.62 -1.58", "Ge -3.56 -0.63 -1.66", "Ge -0.62 -3.57 -1.65"]}, {"method": "HSE06, with r²SCAN's change to the finer mesh in its energy", "charge": 1, "stable_for_fermi_levels_eV": [0.27, 0.43], "net_spin_μB": 1, "structure": "One O lies between the sites, with 2 Ge at 1.74 to 1.79 Å. One S lies 0.41 Å from a 4-fold site of Ge, with 4 Ge at 2.34 to 2.91 Å and 1 O at 2.83 Å. Those two atoms are 2.83 Å apart. Of the host's other atoms, these have drawn apart: Ge–Ge from 2.46 to 3.30 Å. Its largest moments, in μB, are 0.43 on Ge.", "energy_eV": {"HSE06": 2828.316}, "of_which_Kumagai_Oba_correction_eV": 0.071, "nearest_atoms": ["O -1.06 -0.93 -0.02", "S 1.06 0.93 0.02", "Ge -0.38 -0.30 1.45", "Ge -2.31 -2.12 -0.51", "Ge 2.33 2.39 1.34", "Ge 2.21 -0.56 -1.58", "Ge -0.79 2.36 -1.71", "Ge -0.73 -3.49 -1.74", "Ge -3.66 -0.53 -1.75"]}, {"method": "HSE06, with r²SCAN's change to the finer mesh in its energy", "charge": 0, "stable_for_fermi_levels_eV": [0.43, 0.75], "net_spin_μB": 0, "structure": "One O lies between the sites, with 2 Ge at 1.74 to 1.79 Å. One S lies between the sites, with 3 Ge at 2.32 to 2.41 Å and 1 O at 2.94 Å. A 4-fold site of Ge is empty, 2.56 Å from the O and 1.13 Å from the S. Those two atoms are 2.94 Å apart. Of the host's other atoms, these have drawn apart: Ge–Ge from 2.46 to 3.27 Å.", "energy_eV": {"HSE06": 2828.747}, "of_which_Kumagai_Oba_correction_eV": 0, "nearest_atoms": ["O -1.42 -1.09 -0.09", "S 1.11 0.32 0.37", "Ge -0.82 -0.48 1.43", "Ge -2.71 -2.23 -0.59", "Ge -0.93 1.98 -1.52", "Ge 1.93 2.28 1.30", "Ge 1.80 -0.73 -1.69", "Ge -1.15 -3.62 -1.81", "Ge -4.03 -0.62 -1.85", "Ge 3.27 0.78 2.67", "Ge 3.22 -2.11 -0.25"], "next_state_found": {"method": "HSE06, with r²SCAN's change to the finer mesh in its energy", "higher_by_eV": {"HSE06": 0.09}, "net_spin_μB": 0, "structure": "One S lies between the sites, with 3 Ge at 2.37 to 2.39 Å. One O lies between the sites, with 2 Ge at 1.77 to 1.78 Å. A 4-fold site of Ge is empty, 1.13 Å from the S and 3.56 Å from the O. Those two atoms are 3.08 Å apart. Of the host's other atoms, these have drawn apart: Ge–Ge from 2.46 to 3.31 Å."}}, {"method": "HSE06, with r²SCAN's change to the finer mesh in its energy", "charge": -1, "stable_for_fermi_levels_eV": null, "net_spin_μB": 1, "structure": "One O lies between the sites, with 2 Ge at 1.75 to 1.78 Å. One S lies between the sites, with 3 Ge at 2.28 to 2.56 Å and 1 O at 2.90 Å. A 4-fold site of Ge is empty, 2.54 Å from the O and 1.11 Å from the S. Those two atoms are 2.90 Å apart. Of the host's other atoms, these have drawn apart: Ge–Ge from 2.46 to 3.28 Å. Its largest moments, in μB, are 0.28 on Ge.", "energy_eV": {"HSE06": 2829.562}, "of_which_Kumagai_Oba_correction_eV": 0.063}, {"method": "HSE06, with r²SCAN's change to the finer mesh in its energy", "charge": -2, "stable_for_fermi_levels_eV": null, "net_spin_μB": 0, "structure": "One O lies between the sites, with 2 Ge at 1.76 to 1.78 Å. One S lies between the sites, with 3 Ge at 2.24 to 2.71 Å. A 4-fold site of Ge is empty, 2.54 Å from the O and 1.23 Å from the S. Those two atoms are 2.91 Å apart. Of the host's other atoms, these have drawn apart: Ge–Ge from 2.46 to 3.29 Å.", "energy_eV": {"HSE06": 2830.473}, "of_which_Kumagai_Oba_correction_eV": 0.249}], "search": {"charges_tried": [-4, -3, -2, -1, 0, 1, 2, 3, 4], "r2SCAN_relaxations_in_the_small_cell": 599, "r2SCAN_relaxations_in_the_main_cell": 48, "HSE06_relaxations": 15}, "host_crystal": {"lattice": "relaxed in r²SCAN", "primitive_cell_Å": ["0.0000 2.8377 -2.8377", "-2.8373 -2.8377 0.0000", "0.0000 2.8377 2.8377"], "atoms_Å": ["Ge -2.1280 0.7094 -2.1283", "Ge -0.7093 2.1283 2.1283"], "static_permittivity_in_r2SCAN_xx_yy_zz": [17.6, 17.6, 17.6], "supercells": {"small": {"atoms": 64, "nearest_image_Å": 11.3}, "main": {"atoms": 216, "nearest_image_Å": 17.0, "matrix": [[3, 6, 3], [3, 0, 3], [3, 0, -3]], "k_point": [0.23, -0.23, -0.25]}, "large": {"atoms": 440, "nearest_image_Å": 23.7}}}, "run_times": ["search of many r²SCAN relaxations, four at a time, in the small cell, 14 runs (64 to 65 atoms): 1,275 to 4,931 s each on 16 vCPUs (AMD EPYC, Intel Xeon).", "r²SCAN relaxation, in the main cell: 79 s on 32 vCPUs (AMD EPYC).", "r²SCAN relaxation, in the main cell, 48 runs: 7 to 19 s each on one H100.", "HSE06 band edges, in the primitive cell (2 atoms): 10 s on 32 vCPUs (AMD EPYC).", "r²SCAN band edges, in the primitive cell, 2 runs (2 atoms): 6 to 20 s each on 32 vCPUs (AMD EPYC).", "HSE06 relaxation, in the main cell, 16 runs: 16 to 66 s each on one H100.", "r²SCAN single point, in the main cell on 2×2×2 k-points: 239 s on 32 vCPUs (AMD EPYC).", "r²SCAN single point, in the main cell on 2×2×2 k-points, 21 runs: 10 to 22 s each on one H100.", "r²SCAN single point, in the main cell, 8 runs: 5 to 7 s each on one H100.", "r²SCAN relaxation, in the large cell, 6 runs: 14 to 50 s each on one H100."]}